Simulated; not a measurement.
{"fragment": "Co(Me-amd)", "formula": "CoC4H9N2", "abbreviations": {"Me-amd": "N,N'-dimethylacetamidinate, C4H9N2"}, "face": "CoSi₂(111)", "about": "Part of a network of reactions for the thermal atomic layer deposition of CoSi2 on itself. The slab was cut from the crystal at rev-vdW-DF2's lattice (a = 5.349 Å), and is 10.7 Å thick, with its lowest 50% of atoms held and Si outermost. In rev-vdW-DF2 it had the lowest surface energy of 18 endings of 9 low-index faces that aren't polar, each in its smallest cell, at chemical potentials midway between those of the film's equilibria with its two neighbouring solids. In rev-vdW-DF2's tests of this slab with Cl, CO and an adatom, a finer k-mesh than the energies' moved an energy of adsorption by up to 0.02 eV (1.6%), a wider cell (where the site was the same) by 0.01 eV (1.2%), and more held layers by 0.09 eV (7.5%), where the percentages are of those energies' mean size.", "method": "Plane-wave PAW DFT. rev-vdW-DF2 made the structures and vibrations, from starts that learned potentials proposed, and r²SCAN+rVV10, optB88-vdW and RPBE are single points on those structures. optB88-vdW is close kin to rev-vdW-DF2, so their agreement shows little, and RPBE has no dispersion, so it binds large fragments too weakly. A star marks what is adsorbed. Each fragment is alone in its cell on a clean face, where a film that grows is crowded and rough. Energies are electronic, with no zero-point energy unless they say so. The slab is Co36Si72, with its lowest 54 atoms held, in a cell of 1.12 nm² by 30 Å, with a dipole correction. Its k-mesh is 2×2 shifted for structures and 3×3 shifted for energies, which are extrapolated from a Gaussian smearing of 0.2 eV. Each energy had a search for lower electronic states. rev-vdW-DF2's also tested for a magnet, and the other methods have spin only where it found one. Free molecules and solids were relaxed in rev-vdW-DF2 too, in cells and meshes of their own, and each method has one cutoff for them and the slab. Atoms count as bonded within 1.22 times the sum of their covalent radii plus 0.1 Å, and hollows of different stacking aren't told apart. Wavenumbers are with the slab held still, so by the reduced mass the stretch of a bond to one of its atoms is too low, by up to about half where that atom is much the lighter.", "search": "The learned potential PET-MAD relaxed 112 starts, which were made by docking it at random sites. It then tried 96 changes to the lowest. Another learned potential relaxed 144 more starts. DFT relaxed 3 of the proposed structures.", "known_errors": ["Against 9 binding energies of H, O and small molecules on Ru, Rh and Ir, derived from measurements, the mean absolute error was 0.33 eV (29% of the mean size) in rev-vdW-DF2, 0.49 (43%) in r²SCAN+rVV10, 0.33 (29%) in optB88-vdW and 0.29 (25%) in RPBE. In rev-vdW-DF2, all of them were too strong. RPBE's error is mostly that of NH₃ and two alkanes, which it binds too weakly or not at all. In rev-vdW-DF2, 7 differences between them of over 0.2 eV (0.61 on average) were 25% off, and 100% had the right sign. So rev-vdW-DF2 missed our pass mark (0.2 eV and 25%, with differences under 50% off and 85% right in sign). Trends between faces are barely tested. No measured case had a halogen, a precursor or a large ligand, or was on Mo or a compound.", "In all 26 whole reactions that were checked against tabulated enthalpies (of metal halides, carbonyls and RuO₄), all four methods put the way from the gaseous precursor to the film too far uphill, by a mean 1.6 to 1.9 eV a molecule (47% to 57% of the mean size). Their spread doesn't show this error, and how it's shared among the steps is unknown.", "A random 75 early fragments were searched again, about three times as hard and from another seed. In rev-vdW-DF2 that found a state over 0.1 eV lower (3% of a mean formation energy) in 6 of them, by at most 0.8 eV. The larger ones among them had had about 50 to 65 starts on PET-MAD, where later ones have 112."], "first_starts_that_became_something_else_on_PET-MAD": {"CoH(CH3NC(CH3)NCH2)*": 2}, "formation_energy_eV": {"reaction": "Co(solid) + 4 CH4(g) + 2 NH3(g) → Co(Me-amd)* + 6.5 H2(g)", "rev-vdW-DF2": 2.47, "r²SCAN+rVV10": 3.11, "optB88-vdW": 2.34, "RPBE": 4.08, "range": "1.74 eV, 58% of their mean size (0.77 eV without RPBE)", "signs": "agree"}, "in_rev-vdW-DF2": {"bonded": "Co to 3 Co and 4 Si; N to 1 Si", "bonds_to_the_slab_Å": {"Co1–Si(s)": [2.26, 2.29, 2.29, 2.32], "Co1–Co(s)": [2.54, 2.55, 2.55], "N6–Si(s)": [1.83]}, "own_bonds_Å": {"C2–N6": 1.46, "N6–C7": 1.36, "C7–C8": 1.5, "Co1–N12": 1.9, "C7–N12": 1.32, "N12–C13": 1.47}, "bader_charge_e": -0.67, "bader_charges_e": {"Co1": -0.03, "C2": 0.33, "N6": -1.39, "C7": 1.02, "C8": 0.02, "N12": -1.11, "C13": 0.33}, "work_function_eV": {"clean": 5.15, "with_it": 3.76}, "d_band_centre_of_the_bonded_atoms_when_clean_eV": -1.26, "largest_move_of_a_slab_atom_Å": 0.49, "poses_and_their_eV_above_it_on_the_structures_mesh": [["Co to 3 Co and 4 Si; N to 1 Si", 0.0], ["Co to 3 Co and 4 Si; N to 1 Co and 1 Si", 0.88]], "structure_Å": "Co1 0.00 0.00 0.70; C2 3.40 2.00 2.89; H3 4.05 2.34 2.09; H4 3.98 1.31 3.53; H5 3.10 2.87 3.49; N6 2.25 1.32 2.29; C7 1.30 0.79 3.11; C8 1.48 0.92 4.60; H9 2.42 0.44 4.92; H10 1.56 1.98 4.88; H11 0.66 0.47 5.16; N12 0.27 0.17 2.58; C13 -0.77 -0.41 3.43; H14 -1.27 0.35 4.05; H15 -1.52 -0.88 2.78; H16 -0.36 -1.20 4.09; Si(s) 0.04 0.02 -1.56; Co(s) -1.84 -1.07 -0.67; Co(s) 1.92 -1.02 -0.62; Co(s) 0.08 2.18 -0.62; Si(s) 0.01 -2.22 0.13; Si(s) -1.91 1.12 0.13; Si(s) 1.99 1.16 0.48"}, "run_times": ["a search for a fragment's poses with the learned potential PET-MAD (124 atoms): 1,429 s on 16 vCPUs (AMD EPYC).", "relaxations with a learned potential, and not DFT (124 atoms): 33 s on one shared H100.", "rev-vdW-DF2 relaxation of a slab, 4 runs (108 to 124 atoms): 32 to 402 s each on 16 vCPUs (AMD EPYC).", "rev-vdW-DF2 single point on a slab, with a search for lower electronic states, 3 runs (108 to 124 atoms): 27 to 525 s each on 16 vCPUs (AMD EPYC).", "r²SCAN+rVV10 single point on a slab, with a search for lower electronic states, 2 runs (108 to 124 atoms): 159 to 231 s each on 16 vCPUs (AMD EPYC).", "optB88-vdW single point on a slab, with a search for lower electronic states, 2 runs (108 to 124 atoms): 43 to 62 s each on 16 vCPUs (AMD EPYC).", "RPBE single point on a slab, with a search for lower electronic states, 2 runs (108 to 124 atoms): 38 to 52 s each on 16 vCPUs (AMD EPYC).", "rev-vdW-DF2 force constants of an adsorbate by finite differences in the DFT code, 3 runs (124 atoms): 640 to 1,752 s each on 16 vCPUs (AMD EPYC, Intel Xeon)."]}